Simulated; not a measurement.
{"formula": "HfFeB4", "space_group": "Cmmm", "property": "electric field gradients and quadrupole couplings", "method": {"name": "r²SCAN", "program": "dft", "known_error": "In our tests on 74 crystals, none a known magnet or with a U, 83 quadrupole couplings lay typically 10% from the measured ones, but small ones can be far off, and in four salts with nearly degenerate d orbitals Fe's Mössbauer splittings were mostly 1.6 to 3 times too large."}, "notes": ["The gradients are for atoms at rest. Vzz is the tensor's principal value of largest size. A coupling is the size of eQVzz/h, for the isotope's tabulated quadrupole moment Q (Stone, IAEA, INDC(NDS)-0833, 2021). A site's number counts its element's sites in the structure's order.", "Spin–orbit coupling is left out, which can move the gradients at and beside Hf. In our tests it moved some heavy elements' by next to nothing, and Bi's in Bi₂Se₃ by over half.", "The remaining notes are on the crystal's structure and ground state.", "r²SCAN puts the magnetic metals Cr, Fe and Co too low in energy beside many of their compounds, so one that has been made can seem unstable, most of all where that element is among its competing phases.", "r²SCAN can give a metal moments that are too large, or that the real one lacks, and can choose the wrong order."], "caution": "Some of these results are doubtful; see the notes after them.", "values": {"sites": {"Hf": {"Vzz_1e21_V_per_m2": -2.95, "asymmetry": 0.12, "isotope": "177Hf", "quadrupole_coupling_size_MHz": 240, "highest_NQR_line_MHz": 51.4}, "Fe": {"Vzz_1e21_V_per_m2": -0.51, "asymmetry": 0.67}, "B1": {"Vzz_1e21_V_per_m2": -0.56, "asymmetry": 0.01, "Vzz_axis": "along a (towards a neighbouring B)", "isotope": "11B", "quadrupole_coupling_size_MHz": 0.554, "highest_NQR_line_MHz": 0.277}, "B2": {"Vzz_1e21_V_per_m2": 0.83, "asymmetry": 0.21, "Vzz_axis": "along c", "isotope": "11B", "quadrupole_coupling_size_MHz": 0.813, "highest_NQR_line_MHz": 0.41}, "B3": {"Vzz_1e21_V_per_m2": -0.83, "asymmetry": 0.43, "Vzz_axis": "at 35° to its shortest bond (to B)", "isotope": "11B", "quadrupole_coupling_size_MHz": 0.819, "highest_NQR_line_MHz": 0.422}}}, "structure": {"cell": {"a": 7.072, "b": 9.02, "c": 3.241}, "sites": [["Hf", "4i", 0, 0.1984, 0], ["Fe", "4g", 0.3203, 0, 0], ["B", "4h", 0.1217, 0, 0.5], ["B", "4j", 0, 0.4068, 0.5], ["B", "8q", 0.2239, 0.3419, 0.5]], "relaxed_in": "r²SCAN", "starting_structure": "a calculated one, made by putting other elements into a structure from the Materials Project or the Crystallography Open Database and relaxing it with the learned potential PET-OMat"}, "ground_state": {"method": "r²SCAN", "program": "dft", "energy_above_hull_meV_per_atom": 15, "magnetic_order": "antiferromagnetic"}, "notes_on_the_results": {"notes": ["By Löwdin's projections, B1's p orbital along the axis of Vzz holds 0.88 electrons, and the two across it 0.88 each on average; B2's p orbital along the axis of Vzz holds 0.90 electrons, and the two across it 0.89 each on average; B3's p orbital along the axis of Vzz holds 0.91 electrons, and the two across it 0.87 each on average. These counts move charge from anions to cations, so they compare only between sites with like neighbours, and to about 0.03 electron. In our tests an imbalance of under 0.2 electron followed the gradient poorly.", "At Hf and Fe, a coarser mesh of k-points may change the gradient by up to a quarter, or by 0.04 × 10²¹ V/m² where it is small.", "The gradients are those of the magnetic state, whose order, uneven filling of the orbitals or slight distortion can give a site a gradient or an asymmetry that the structure's symmetry forbids. Where it makes a site's atoms differ, the largest is given. Vzz runs from −0.83 to −0.81 at B3. An NQR line leaves out the hyperfine field of that order, which would split it."]}, "run_times": {"this_property": ["r²SCAN single point with electric field gradients, 2 runs (24 atoms, spin-polarised): 59 s (480 k-points) and 2.1 min (960 k-points) on 16 vCPUs (AMD EPYC).", "r²SCAN single point (24 atoms, 432 k-points, spin-polarised): 63 s on 16 vCPUs (AMD EPYC).", "Together these used 66 vCPU-minutes."]}}